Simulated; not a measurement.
{"formula": "LaCu3Zn", "space_group": "I4mm", "property": "Bader charges", "method": {"name": "r²SCAN, with Bader's analysis of the density", "program": "our DFT code", "known_error": "In our tests on over 100 crystals, our DFT code's and VASP's mean charges of an element differed by 0.01 e in the median, and by about 0.3 e at most, in perchlorates, where our DFT code's match a calculation with all the electrons."}, "notes": ["A Bader charge is not an oxidation state: in a salt it's usually smaller, and in an alloy it also counts how the atoms share the space.", "Our own script averages the atoms' charges, and gives any maximum of the density on a bond between two like atoms of a non-metal or metalloid to those atoms.", "Electrons between the atoms, as in an electride, count as an atom's unless the density has a maximum there."], "structure": {"cell": {"a": 4.4, "c": 9.1}, "sites": [["La", "2a", 0, 0, 0], ["Cu", "2a", 0, 0, 0.3662], ["Cu", "4b", 0, 0.5, 0.2529], ["Zn", "2a", 0, 0, 0.6322]], "relaxed_in": "r²SCAN", "starting_structure": "a calculated one from the Alexandria database"}, "values": {"mean_charges_e": {"La": 1.53, "Cu": -0.43, "Zn": -0.23}, "mean_basin_volumes_Å3": {"La": 22.0, "Cu": 16.5, "Zn": 16.7}}, "ground_state": {"method": "r²SCAN", "program": "our DFT code", "energy_above_hull_meV_per_atom": 54, "magnetic_order": "none"}, "run_times": {"this_property": ["Our DFT code, r²SCAN single point with Bader charges (5 atoms, 972 k-points): 25 s on 4 vCPUs (AMD EPYC)."]}}